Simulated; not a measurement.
{"formula": "CdSb2", "space_group": "I4_122", "property": "surface energy and band edges", "of": {"face": "(1 0 0)", "termination": "half a plane of Cd, with Sb at 0.37 Å beneath it as cut"}, "method": {"name": "r²SCAN+rVV10 on a slab, with HSE06 for the band edges that are marked so", "program": "dft", "known_error": "In our tests on ten faces, ionisation energies were on average 0.4 eV off in HSE06 and 0.8 in r²SCAN, and up to 1.1 and 1.7 too low (MgO), and seven faces' affinities 0.3 and 0.4 eV off on average, and up to 0.9 and 1.2; the surface energy is untested."}, "notes": ["The cut leaves half of one plane on each side, and a face that ends in a whole plane can have very different values.", "The cut breaks 9.2 Cd–Sb (2.90 Å) bonds per nm², for the two new faces together.", "The slab is bare and stoichiometric. A learned potential (PET-OMat) chose its cut and starting positions, from which r²SCAN+rVV10 relaxed it, with its middle held. A reconstruction may have been missed.", "The values leave out spin–orbit coupling."], "caution": "Some of these results are doubtful; see the notes after them.", "structure": {"cell": {"a": 8.652, "c": 5.04}, "sites": [["Cd", "4a", 0, 0, 0], ["Sb", "8f", 0.4569, 0.25, 0.125]], "relaxed_in": "r²SCAN+rVV10", "starting_structure": "a calculated one from the Alexandria database", "slab": {"atoms": 72, "thickness_A": 26.0, "surface_cell": {"a": 8.65, "b": 10.08, "gamma": 90.0}}}, "values": {"surface_energy_J_per_m2": 0.55, "ionisation_energy_eV": 4.64, "electron_affinity_eV": 4.46, "ionisation_energy_hse06_eV": 4.71, "electron_affinity_hse06_eV": 4.3, "gap_at_face_eV": 0.18, "tensile_surface_stress_averaged_over_directions_N_per_m": 0.2, "outer_atoms_move_out_from_slab_middle_A": {"Cd": -0.83}}, "ground_state": {"method": "r²SCAN+rVV10", "program": "dft", "energy_above_hull_meV_per_atom": 20, "magnetic_order": "none"}, "notes_on_the_results": {"notes": ["Relaxing moves Cd atoms by up to 1.1 Å, so the values are of a face that has rearranged, and may no longer end as it was cut.", "Another cut of this face gives 0.52 J/m², as the mean of its two sides.", "The remaining notes are on the crystal's structure and ground state.", "In r²SCAN+rVV10, a gap as narrow as this crystal's is often half the real one, or less."]}, "run_times": {"this_property": ["The learned potential PET-OMat, first guess at the structure, which DFT may not use (6 atoms): 10 s on 4 vCPUs (Intel Xeon).", "The learned potential PET-OMat, screening and relaxations of candidate slabs, 3 runs (at most 128 atoms): from 69 s (1 face) to 5.6 min (13 faces) on 16 vCPUs (AMD EPYC), summing to 8.2 min.", "r²SCAN+rVV10 single point, 29 runs: from 8 s (12 atoms, 96 k-points) to 16 min (84 atoms, 30 k-points, cell with vacuum) on 16 vCPUs, summing to 73 min.", "r²SCAN+rVV10 single point, 5 runs: from 34 s (6 atoms, 165 k-points) to 2.8 min (36 atoms, 18 k-points, cell with vacuum) on 4 vCPUs (Intel Xeon), summing to 6.2 min.", "r²SCAN+rVV10 single point (48 atoms, 12 k-points, cell with vacuum): 4 s on one H100 GPU.", "r²SCAN+rVV10 relaxation in a fixed cell, 11 runs (cell with vacuum): from 57 s (42 atoms, 12 k-points, 6 steps) to 24 min (84 atoms, 6 k-points, 16 steps) on 16 vCPUs, summing to 51 min.", "r²SCAN+rVV10 relaxation in a fixed cell, 2 runs (36 atoms, cell with vacuum): 5 s (10 k-points, 5 steps) and 8 s (12 k-points, 10 steps) on one H100 GPU.", "r²SCAN+rVV10 single point with band energies, 5 runs (cell with vacuum): from 91 s (48 atoms, 15 k-points, bands at 17 k-points) to 4.8 min (42 atoms, 15 k-points, bands at 17 k-points) on 16 vCPUs, summing to 17 min.", "r²SCAN+rVV10 single point with band energies (6 atoms, 6×6×6 k-mesh, bands at 1 k-point): 18 s on 4 vCPUs (Intel Xeon).", "HSE06 single point with band energies, 2 runs (6 atoms, 6×6×6 k-mesh): 51 s (bands at 4 k-points) and 67 s (bands at 3 k-points) on 16 vCPUs (AMD EPYC).", "HSE06 single point, 6 runs (cell with vacuum): from 55 s (30 atoms, 6 k-points) to 20 min (60 atoms, 6 k-points) on 16 vCPUs, summing to 39 min.", "Together these used 51 vCPU-hours and 17 s of an H100.", "These runs were for 6 cuts of its faces together."]}}